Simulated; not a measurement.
{"formula": "Hf2(PO4)2(SeO4)", "space_group": "Cc", "property": "relaxed structure and formation energy", "method": {"name": "r²SCAN", "program": "dft", "known_error": "On oxides and halides in our tests, it missed measured formation enthalpies by 0.07 eV per atom and volumes by 1% on average. Its competing phases and elements may have used any of our builds. Put on one zero, their energies agreed within 0.13 meV per atom in nine of ten, but about one magnetic run in fifty ended in another state."}, "notes": ["The values with spin–orbit coupling rest on a further run, with no atom moved. All the others leave it out.", "The hull is built from a list of measured and predicted phases of these elements, in the same method. Most of those were relaxed by a learned potential and then loosely by DFT, which in a few left the potential's cell as it was.", "In our tests the cohesive energies of 22 transition metals missed by 0.4 eV per atom on average, and a compound carries its elements' errors in proportion.", "A label such as Hf1 counts that element's sites, in the structure's order.", "Our list of phases has no other structure of this formula, so none was compared.", "The gap in r²SCAN is typically 20 to 30% too narrow, by our tests."], "structure": {"cell": {"a": 15.442, "b": 8.964, "c": 9.235, "beta": 124.06}, "sites": [["Hf", "4a", 0, 0.2312, 0], ["Hf", "4a", 0.2149, 0.2538, 0.6418], ["P", "4a", 0.1117, 0.0278, 0.8258], ["P", "4a", 0.2473, 0.394, 0.3248], ["Se", "4a", 0.4584, 0.0964, 0.8064], ["O", "4a", 0.032, 0.0687, 0.1691], ["O", "4a", 0.0478, 0.1243, 0.8707], ["O", "4a", 0.0615, 0.3224, 0.4691], ["O", "4a", 0.1467, 0.3216, 0.173], ["O", "4a", 0.1696, 0.1284, 0.7741], ["O", "4a", 0.1862, 0.0719, 0.4803], ["O", "4a", 0.2548, 0.3685, 0.4962], ["O", "4a", 0.2425, 0.4373, 0.7897], ["O", "4a", 0.3451, 0.3292, 0.3436], ["O", "4a", 0.3637, 0.1678, 0.814], ["O", "4a", 0.4623, 0.0831, 0.3306], ["O", "4a", 0.4433, 0.1259, 0.6201]], "relaxed_in": "r²SCAN", "before_relaxation": {"source": "a guess, made by putting other elements into another crystal's structure, and relaxing or resizing it with learned potentials", "space_group": "Cc", "cell": {"a": 15.541, "b": 8.968, "c": 9.255, "beta": 123.81}, "sites": [["Hf", "4a", 0, 0.2306, 0], ["Hf", "4a", 0.2111, 0.2546, 0.6419], ["P", "4a", 0.1099, 0.0309, 0.8257], ["P", "4a", 0.2444, 0.3901, 0.3206], ["Se", "4a", 0.4596, 0.1001, 0.8154], ["O", "4a", 0.0351, 0.0637, 0.1647], ["O", "4a", 0.0411, 0.1287, 0.8582], ["O", "4a", 0.0572, 0.3214, 0.4885], ["O", "4a", 0.1484, 0.3167, 0.1632], ["O", "4a", 0.1745, 0.1301, 0.7868], ["O", "4a", 0.1775, 0.0706, 0.4813], ["O", "4a", 0.2419, 0.3663, 0.4828], ["O", "4a", 0.2421, 0.4414, 0.7864], ["O", "4a", 0.3453, 0.3245, 0.354], ["O", "4a", 0.3605, 0.1768, 0.8023], ["O", "4a", 0.4575, 0.079, 0.3376], ["O", "4a", 0.4587, 0.1264, 0.6411]]}}, "values": {"formation_energy_eV_per_atom": -2.527, "energy_above_hull_meV_per_atom": 0, "cohesive_energy_eV_per_atom": 5.83, "band_gap_eV": 4.26, "gap_is_direct": false, "least_direct_gap_eV": 4.28, "density_g_per_cm3": 4.33, "volume_Å3_per_atom": 15.57, "magnetic_order": "none", "formation_energy_with_spin_orbit_eV_per_atom": -2.525, "band_gap_with_spin_orbit_eV": 4.25, "least_direct_gap_with_spin_orbit_eV": 4.28, "dimensions_of_bonding": 3, "is_polar": true, "nearest_neighbours_Å": {"P–O": 1.52, "Se–O": 1.62, "Hf–O": 1.97}, "neighbours": {"Hf1 and Hf2": "6 O at 1.97 to 2.17 Å [HfO₆ octahedron, uneven bonds, angles 83 to 97°]", "P1 and P2": "4 O at 1.52 to 1.54 Å", "Se": "4 O (2 at 1.62 and 2 at 1.63 Å) [SeO₄ tetrahedron, angles 103 to 113°]", "O1, O2, O4, O5, O6, O7, O8 and O9": "1 P at 1.52 to 1.54 Å and 1 Hf at 1.97 to 2.08 Å (P–O–Hf 150 to 168°)", "O3, O10, O11 and O12": "1 Se at 1.62 to 1.63 Å and 1 Hf at 2.07 to 2.17 Å (Se–O–Hf 138 to 162°)"}, "lowest_mixture_of_other_formulas": [{"formula": "Hf2O(PO4)2", "space_group": "C2/m", "share_of_atoms": 0.382, "formation_energy_eV_per_atom": -3.12, "structure_is_from": "the Materials Project"}, {"formula": "HfP2O7", "space_group": "P2_1/c", "share_of_atoms": 0.294, "formation_energy_eV_per_atom": -2.886, "structure_is_from": "the Materials Project"}, {"formula": "Hf(SeO3)2", "space_group": "P2_1/c", "share_of_atoms": 0.265, "formation_energy_eV_per_atom": -1.81, "structure_is_by_analogy": true}, {"formula": "O2", "space_group": "C2/m", "share_of_atoms": 0.059, "formation_energy_eV_per_atom": -0.028, "structure_is_from": "the Materials Project"}], "energy_above_that_mixture_meV_per_atom": -5}, "notes_on_the_results": {"notes": ["DFT reaches this structure both by itself and after a learned potential has taken the relaxation's first steps. No distortion of lower symmetry was looked for, except any that an order of spins or orbitals brings, so the crystal may be unstable against one.", "Through its 6 O, each Hf shares corners with 4 P and 2 Se. Through its 4 O, each P shares corners with 4 Hf. Through its 4 O, Se shares corners with 4 Hf.", "The formation energy is relative to hcp Hf, black P (measured enthalpies usually start from red P or else from white P, which lies higher), trigonal Se and O₂ molecules.", "The relaxed crystal is itself among the listed phases, one built by analogy with a form of Hf₂P₂SO₁₂.", "No moments survive from a start with parallel spins.", "The band gap is indirect, from the zone-boundary point k = (1, 0, 0) to Γ. The least direct gap lies at the zone-boundary point k = (1, 0, 0). Here k is in the reciprocal axes of the conventional cell."]}, "run_times": {"relaxation_and_ground_state": ["The learned potential PET-MAD, first guess at the structure, which DFT may not use (34 atoms): 23 s on 4 vCPUs (AMD EPYC).", "r²SCAN single point, 3 runs (34 atoms): from 15 s (16 k-points, spin-polarised) to 29 s (72 k-points) on 16 vCPUs (AMD EPYC), summing to 60 s.", "r²SCAN single point (34 atoms, 16 k-points): 18 s on 4 vCPUs (AMD EPYC).", "r²SCAN relaxation, 2 runs (34 atoms, 16 k-points, 6 steps): 20 to 21 s each on 16 vCPUs (AMD EPYC).", "r²SCAN single point with band energies, 2 runs (34 atoms, 24 k-points): 20 s (bands at 29 k-points) and 47 s (bands at 73 k-points) on 16 vCPUs (AMD EPYC).", "r²SCAN+SOC single point with band energies (34 atoms, 16 k-points, bands at 11 k-points): 46 s on 16 vCPUs (AMD EPYC).", "Together these used 60 vCPU-minutes."]}}